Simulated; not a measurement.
{"formula": "Sc2Fe", "space_group": "I4/mmm", "property": "Bader charges", "method": {"name": "r²SCAN, with Bader's analysis of the density", "program": "our DFT code", "known_error": "In our tests on over 100 crystals, our DFT code's and VASP's mean charges of an element differed by 0.01 e in the median, and by about 0.3 e at most, in perchlorates, where our DFT code's match a calculation with all the electrons."}, "notes": ["A Bader charge is not an oxidation state: in a salt it's usually smaller, and in an alloy it also counts how the atoms share the space.", "Our own script averages the atoms' charges, and gives any maximum of the density on a bond between two like atoms of a non-metal or metalloid to those atoms.", "Electrons between the atoms, as in an electride, count as an atom's unless the density has a maximum there.", "The remaining notes are on the crystal's structure and ground state.", "r²SCAN puts the magnetic metals Cr, Fe and Co too low in energy beside many of their compounds, so one that has been made can seem unstable, most of all where that element is among its competing phases."], "caution": "The crystal's structure or ground state is in some doubt; see the notes after the results.", "values": {"mean_charges_e": {"Sc": 1.21, "Fe": -2.42}, "mean_basin_volumes_Å3": {"Sc": 13.9, "Fe": 28.1}}, "structure": {"cell": {"a": 3.136, "c": 11.348}, "sites": [["Sc", "4e", 0, 0, 0.3698], ["Fe", "2a", 0, 0, 0]], "relaxed_in": "r²SCAN", "starting_structure": "a calculated one, made by putting other elements into a structure from the Materials Project or the Crystallography Open Database and relaxing it with the learned potential PET-OMat"}, "ground_state": {"method": "r²SCAN", "program": "our DFT code", "energy_above_hull_meV_per_atom": 110, "magnetic_order": "antiferromagnetic", "kind_of_order_is_decided_in_this_method": false}, "notes_on_the_results": {"notes": ["The remaining notes are on the crystal's structure and ground state.", "The magnetic order is undecided, since the lowest states are too close to rank with confidence. DFT often gives a metal weak moments that the real one lacks, so this one's may not be real."]}, "run_times": {"this_property": ["Our DFT code, r²SCAN single point with Bader charges (12 atoms, 1,024 k-points, spin-polarised): 1.8 min on 16 vCPUs (AMD EPYC)."]}}